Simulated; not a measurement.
{"film": "Ru", "face": "Ru(10-11)", "precursor": "Ru(EtCp)(dmpd)", "co_reactants": ["CH3OH"], "abbreviations": {"dmpd": "2,4-dimethylpentadienyl, C7H11", "Hdmpd": "2,4-dimethyl-1,3-pentadiene, C7H12", "EtCpH": "1-ethylcyclopentadiene, C7H10", "EtCp": "ethylcyclopentadienyl, C7H9"}, "about": "A calculated cycle of thermal atomic layer deposition (ALD), in growth on one face of the film itself, so it says nothing of nucleation on another material. Its values are calculated, and use a measurement only where they say so. The precursor and the process may never have been tried, and volatility wasn't calculated. * marks an adsorbed species, (g) a gas and (s) a solid. Formulas show which atoms are joined, and no multiple bonds.", "caveat": "In rev-vdW-DF2's tests of this slab with Cl, CO and an adatom, a finer k-mesh than the energies' moved an energy of adsorption by up to 0.02 eV (1.0%), a wider cell (where the site was the same) by 0.008 eV (0.4%), and more held layers by 0.09 eV (4.8%), where the percentages are of those energies' mean size.", "series": ["Thermal ALD on Ru(10-11) with CH3OH, in which the metal's precursor changes", "Thermal ALD on Ru(10-11) from Ru(EtCp)(dmpd), in which the co-reactant changes", "Thermal ALD from Ru(EtCp)(dmpd) and CH3OH, in which the film or its face changes"], "conditions": "Ru(EtCp)(dmpd) at 10 Pa for 2 s, then CH3OH at 100 Pa for 10 s, each followed by 5 s in vacuum.", "method": {"slab": "The slab was cut from the crystal at rev-vdW-DF2's lattice (a = 2.711, c = 4.276 Å), and is 6.5 Å thick, with its lowest 50% of atoms held. In rev-vdW-DF2 its surface energy is 10% above that of the lowest face that was tried, (0001).", "dft": "Plane-wave PAW DFT in our DFT code. Each adsorbed fragment and each step was calculated alone on a slab about 11 to 14 Å wide. Learned potentials proposed poses and paths, and rev-vdW-DF2 gave the structures and the adsorbates' harmonic vibrations. r²SCAN+rVV10, optB88-vdW and RPBE are single points on those. optB88-vdW is close kin to rev-vdW-DF2, so their agreement shows little. RPBE has no dispersion, and can leave a molecule unbound on those structures, which acts as a false barrier to its landing, so its kinetics means little for bulky precursors.", "network": "The steps were listed by rule: the loss of each ligand, the scissions of small fragments, chosen transfers of H and of ligands, and the ways to volatile products. A step outside that list may be faster. A metal complex or silane that any of our cycles doses is taken only in the pose in which it lands, even where a step makes it on the face. Some have a form that is lower by 0.2 to about 2 eV, so such a step can be far too slow. A larger ligand breaks down only by the one or two routes that a rough search with the learned potential PET-MAD found easiest, and takes H in one order. That choice matters: for one Ru precursor, adding other cycles' carbon fragments cut the growth 7 to 600 times, and the precursor's own deposition thousands of times.", "rates": "Harmonic transition-state theory, on the adsorbates' own modes less a saddle's lowest, with those under 50 cm⁻¹ raised to that, and ideal gases with their full entropy. There's no tunnelling, and equivalent paths count once. Diffusion and a molecule's landing in its adsorbed state are assumed to have no barrier. An atom joins or leaves a solid, with no barrier, as a bare adatom. On a flat face a lone one usually lies well above the solid, so the last ligand may leave more easily at a real step or island. A metal atom can also do so with one of the face's O, as at a kink, and in a further run with one halogen. Either can give etching, which may or may not be real. Where DFT's layers of a compound film's own elements, or of Al or Zn, gather into islands, atoms also pass straight between those and the solids, which can speed etching as well as growth, though a step's values are a lone adatom's. Other atoms first have to leave theirs.", "simulation": "Our own mean-field rate equations, with 15 sites a nm² and nothing fitted to measurements, ran from the clean face for up to 100 cycles. Residues can go on building up for thousands, so even a growth that isn't marked as still changing may later fall, or stop. By-products never return, one with a metal, Si or B but no C or H leaves no faster than its vapour pressure in that functional allows (where it isn't also a reactant, and the calculated solids and 100 Pa of O2 can make it up; RPBE's is often many powers of ten above the others', and can give false etching), and the face keeps its structure. In a cycle, residues stay on top and block the face, and a solid that their chemical potentials favour is only noted. The precursor was also run by itself, on the steps that all its cycles on this face share, and once more with its metal's carbides, nitrides, oxides and phosphides free to grow and one atomic layer of the film within reach. Any carbon of its own can also become graphite, with no barrier, in a third such run, and in no other. In those three its own O, and its N except on a nitride, are crowded as its other fragments are. No other solid has a surface of its own, so the model can miss the growth of an oxide that ends a real window. The cycles ended sooner only where they repeated exactly, or were very slow to integrate. Any others are marked as still changing if their deposit varied by over 5% plus 0.005 atoms a nm² in the last 30, unless they swing. A swing's mean can depend on the time steps. Bare foreign adatoms that are under 1e-20 a site name no solid, unless the face also holds islands of them, or bare carbon chains.", "crowding": "A fragment's binding weakens as in DFT's layers of it, or of one with the same two or more atoms other than H, and steeply beyond the densest, which a small cell can make too sharp for a large ligand. Any other, and NH3, is raised by the layer's spreading pressure times its van der Waals footprint, and if it's volatile by at most its binding. Any attraction in DFT's layers is left out, unless single atoms gather into islands. A gas with a calculated vapour pressure counts as volatile above 1e-4 Pa, a sharp switch that can itself start or stop the growth. Only this cycle's own layers lend their curves, so another cycle on this face may crowd the same fragment differently. A molecule that may lie on top of the layer takes almost no room, so one that evaporates slowly can pile up past a layer. A metal complex's saddle is raised as its reactants are, and any other by the mean of its two sides. There are no hydrogen bonds between unlike species, so NH3 and H2O are hindered too much. In 5678 of our rev-vdW-DF2 calculations of a fragment or a saddle in a layer of another, made after this rule was chosen, the mean rise was 0.52 eV, and 0.80 eV by this rule, whose mean error was 0.50 eV (77% of the rises' mean size). 40% of those layers were of O, CO, Cl or F, and 75% on pure metals. A full layer can jam, since a step's products need their whole size in it, which can give a false lack of growth. Growth can be very sensitive to those sizes: making one residue 7% smaller cut one cycle's a hundredfold, and giving fragments that differ only in H their own sizes, in place of one, moved some onsets by over 200 K, in several functionals alike. The model also assumes that H crowds only H, that bare metal atoms crowd only each other, that a co-reactant's own O, N, halogen, Si, B, Al or Zn species crowd only each other (but for O beside a halide or oxide precursor), and that all the rest crowd each other. In DFT's layers those groups do crowd each other. The assumption stands in for a real layer's defects and for reactions on top of it, so the groups' amounts can add up to more than a real face holds. One further run has a single group. Where a layer was calculated in two cells, and its lone fragment binds more strongly in the wider one than in the narrower, that gain is left out, as is any smaller repulsion."}, "checks_against_measurements": ["This model missed our pass mark against published processes (70% of each outcome right, and temperatures within 50 K, better than guessing their median and 75% in order). So did an earlier version, whose cases guided its changes. It ran at its own doses, on flat faces, and is fitted to no case, but wasn't built blind to any. Growth counted, self-limited or not, at any temperature that the paper tried, unless one foreign solid stayed favoured. The figures are rev-vdW-DF2's. Its new cases are too few for a pass. Of 6 processes that grew the metal, it grew it in 3, but all of those are just old cases with one more dose. In 6 that grew an oxide or a nitride, it grew no metal, but nothing else either. For 7 precursors, its temperatures of decomposition were a mean 219 K from the published ones (42% of the absolute temperature; +162 K with its sign), or 120 K (23%; +40 K) if their carbon can become graphite, against 85 K for guessing their median. Many of the published ones are only upper bounds, and one is disputed. On the old cases, which are no test of the changes, it grew the metal in 19 of the 24 that did (RPBE in 4, and rev-vdW-DF2 in 2 if every adsorbate crowds every other), and wrongly in 3 of the 11 that didn't. It was off by 78 K (16%; +58 K) in 18 lowest reported temperatures of growth, against 47 K for guessing, and by 267 K (50%; +255 K) in 8 of decomposition, or 126 K (24%; +37 K) with graphite, against 86 K. Temperatures outside 50 to 650 °C count as those ends, and without graphite 9 of the 15 precursors didn't decompose below 650 °C. Most of the processes that grew the metal burn the ligands of Ru, Rh or Ir, and none confirms the model's growth from a chloride, or of a silicide or an aluminide.", "The model also missed our pass mark on published processes for Co, Cu, Ni, Pt, W and four nitrides, with no silicide or aluminide among them. They were listed beforehand, but the model was then changed after runs on closely related cycles, and a few weren't calculated. In rev-vdW-DF2 it grew the metal in 13 of 15 that did (7 if every adsorbate crowds every other, and 4 in RPBE), though two of those were only a Cu precursor's own decomposition. The count stayed at 13 until more of nitrogen's steps were added, which made it 14, but that came after these results had been seen, so the gain is no test. It grew the metal in just 2 of 12 more that had been set aside as poorer tests. It grew a conducting nitride in 2 of 10 that did, and only from 450 °C. Of 28 that gave an oxide, another nitride or nothing, it wrongly grew the conductor in 11 (4 with that crowding), and nothing in 14. With O₂ or O₃ as the only co-reactant, all 12 processes of Co, Cu, Ni and W really gave oxides, but it gave the metal in 7. It was off by a mean 122 K (23% of the absolute temperature; +89 K with its sign) in 11 lowest reported temperatures of growth, most of all on the nitrides, against 79 K for guessing their median. In 11 temperatures of decomposition, many only bounds and none on Cu or Ni, it was off by 264 K (51%; +264 K), or 135 K (26%; +84 K) with graphite, against 66 K. Those figures count as 650 °C the 2 that didn't grow below that, and the 7 that didn't decompose (1 with graphite).", "Against the tabulated enthalpies of 26 whole reactions of 12 precursors (halides, carbonyls and RuO₄), for each molecule of precursor, the mean absolute error was 1.57 eV (47% of the mean size) in rev-vdW-DF2, 1.59 (47%) in r²SCAN+rVV10, 1.94 (57%) in optB88-vdW and 1.76 (52%) in RPBE. Every one was too far uphill in every method, so the methods' spread doesn't show this error. VASP repeated three of them in all but RPBE, and was a further 0.05 to 0.36 eV uphill (2% to 13% of the error). In rev-vdW-DF2, 93 differences between them of over 0.3 eV (5.1 on average) were 15% off, and 95% had the right sign. So rev-vdW-DF2 missed our pass mark (0.5 eV and 15%). For 3 that burn two precursors' ligands, the mean absolute error was 5.53 eV (8.9% of the mean size) in rev-vdW-DF2, 4.46 (7.1%) in r²SCAN+rVV10, 5.67 (9.1%) in optB88-vdW and 4.88 (7.8%) in RPBE. So rev-vdW-DF2 missed our pass mark (the same).", "Against 15 barriers of small molecules on Ru, Rh, Ir and NiAl, derived from measurements (three are those of functionals that match molecular beams, one of them RPBE), the mean absolute error was 0.41 eV (46% of the mean size) in rev-vdW-DF2, 0.50 (55%) in r²SCAN+rVV10, 0.35 (39%) in optB88-vdW and 0.16 (18%) in RPBE. On average rev-vdW-DF2 put the 7 from the gas 0.56 eV (77%) too low, the 5 splittings on the surface 0.29 eV (31%) too low and the 3 recombinations 0.28 eV (22%) too high. In rev-vdW-DF2, 29 differences between them of over 0.2 eV (0.87 on average) were 58% off, and 86% had the right sign. So rev-vdW-DF2 missed our pass mark (0.2 eV and 25%, with differences under 50% off and 85% right in sign). RPBE met it. Trends between faces are barely tested. No measured case had a halogen, a precursor or a large ligand, or was on Mo or a silicide.", "Against 9 binding energies of H, O and small molecules on Ru, Rh and Ir, derived from measurements, the mean absolute error was 0.33 eV (29% of the mean size) in rev-vdW-DF2, 0.49 (43%) in r²SCAN+rVV10, 0.33 (29%) in optB88-vdW and 0.29 (25%) in RPBE. In rev-vdW-DF2, all of them were too strong. RPBE's error is mostly that of NH₃ and two alkanes, which it binds too weakly or not at all. In rev-vdW-DF2, 7 differences between them of over 0.2 eV (0.61 on average) were 25% off, and 100% had the right sign. So rev-vdW-DF2 missed our pass mark (0.2 eV and 25%, with differences under 50% off and 85% right in sign). Trends between faces are barely tested. No measured case had a halogen, a precursor or a large ligand, or was on Mo or a compound."], "this_network": {"fragments": 93, "steps": {"with a saddle": 119, "with no saddle on their lowest proposed path": 3, "with an estimated top": 6}, "layers": 12}, "how_steps_are_given": "Each functional's list is the reaction energy and the barrier (electronic, in eV), and log10 of the rate constant per second at 200, 300 and 400 °C. All are for the bare face, and count from reactants that lie apart, so crowding changes them. A rate is the constant times each reactant's coverage, and a landing's is for one site at its dose's pressure. The bonds and the prefactor are rev-vdW-DF2's, and the prefactor goes with the electronic barrier at 300 °C. The lists of fastest steps rank only scissions, chosen transfers and desorption, and not additions or most other reverse steps, which may be faster.", "cycle": {"simulation": "rev-vdW-DF2's at 400 °C", "outcome": "no growth of Ru, with solid C favoured", "route": "A closed route for one unit of film, which doesn't run at any useful rate. It's pieced together from the commonest steps in any of that simulation's cycles, with a preference for taking up a co-reactant and for ordinary by-products.", "net": {"reaction": "Ru(EtCp)(dmpd)(g) + 9 CH3OH(g) → Ru(s) + 9 CO(g) + 14 CH4(g)", "electronic energy, and free energy at 200, 300 and 400 °C with each gas at 1 bar, in eV": {"rev-vdW-DF2": [0.07, -10.02, -11.82, -13.61], "r²SCAN+rVV10": [0.34, -9.75, -11.56, -13.34], "optB88-vdW": [-0.75, -10.84, -12.65, -14.43], "RPBE": [-3.26, -13.35, -15.16, -16.94]}, "agreement": "The functionals agree on the sign at 300 °C, where they differ by up to 3.60 eV, or 28% of its mean size.", "by_other_methods": {"about": "Enthalpy at 298 K, partly from measurement. The gases and the solid's free atoms are in each method, in Gaussians, with rev-vdW-DF2's vibrations. The atoms condense by their elements' measured enthalpies of sublimation (CRC Handbook, 2000), and a compound forms from its elements in rev-vdW-DF2. It has no spin–orbit coupling, whose lowering of a heavy atom would put deposition further downhill. No rate or simulation uses it. Against the tabulated enthalpies of 12 reductions of gaseous halides and oxides by H₂, the mean absolute error was 0.46 eV (20% of the mean size) in ωB97M-V, 0.55 (23%) in ωB97M(2) and 0.35 (15%) in CCSD(T). So ωB97M-V missed our pass mark (0.5 eV and 15%). On the 26 reactions by which the slabs' methods were checked, the mean absolute error was 0.72 eV (21% of the mean size) in ωB97M-V, 0.85 (25%) in ωB97M(2) and 0.32 (9.4%) in CCSD(T). On the 3 that burn ligands, the mean absolute error was 1.68 eV (2.7% of the mean size) in ωB97M-V, 1.68 (2.7%) in ωB97M(2) and 0.32 (2.1%) in CCSD(T) (on the 1 that gave a value). No scored case had Rh or Ir.", "enthalpy_at_25_°C_eV": {"CCSD(T)": -3.79, "ωB97M-V": -3.83, "ωB97M(2)": -3.5}}}, "doses": [{"dose": "Ru(EtCp)(dmpd)", "sum": "Ru(EtCp)(dmpd)(g) + 13 C2* → Ru(s) + 10 CCHCHC*", "steps": [{"step": "Ru(EtCp)(dmpd)(g) → Ru(EtCp)(dmpd)*", "rev-vdW-DF2": [-1.8, 0.0, 3.7, 3.6, 3.6], "r²SCAN+rVV10": [-2.29, 0.0, 3.7, 3.6, 3.6], "optB88-vdW": [-1.74, 0.0, 3.7, 3.6, 3.6], "RPBE": [0.75, 0.75, -8.8, -7.5, -6.5]}, {"step": "Ru(EtCp)(dmpd)* → Ru(cyclo[C(CHCH3)CHCHCHCH])(dmpd)* + H*", "rev-vdW-DF2": [-3.06, 0.34, 10.5, 10.9, 11.2], "r²SCAN+rVV10": [-3.33, 0.36, 10.3, 10.8, 11.1], "optB88-vdW": [-2.86, 0.5, 8.8, 9.5, 10.0], "RPBE": [-1.83, 0.3, 10.9, 11.2, 11.5], "bonds_at_the_saddle": "C–H 1.47 Å", "log10_prefactor": 13.9}, {"step": "Ru(cyclo[C(CHCH3)CHCHCHCH])(dmpd)* → Ru(dmpd)* + cyclo[C(CHCH3)CHCHCHCH]*", "rev-vdW-DF2": [-1.03, 0.37, 9.7, 10.2, 10.6], "r²SCAN+rVV10": [-1.13, 9.2, 9.8, 10.2], "optB88-vdW": [-0.98, 0.45, 8.8, 9.4, 9.9], "RPBE": [-1.15, 9.2, 9.8, 10.2], "bonds_at_the_saddle": "Ru–C 2.52 Å", "log10_prefactor": 13.4}, {"step": "Ru(dmpd)* → Ru* + dmpd*", "note": "Its lowest proposed path had no saddle. Any further barrier is the height of a pose on that path over the lowest one.", "rev-vdW-DF2": [-0.09, 9.2, 9.9, 10.4], "r²SCAN+rVV10": [-0.05, 0.47, 8.6, 9.4, 9.9], "optB88-vdW": [0.02, 0.47, 8.7, 9.4, 10.0], "RPBE": [0.01, 0.58, 7.5, 8.4, 9.1], "log10_prefactor": 13.5}, {"step": "dmpd* → CH3C(CH2)CC(CH2)CH3* + H*", "rev-vdW-DF2": [0.29, 11.2, 11.5, 11.8], "r²SCAN+rVV10": [-0.45, 0.31, 10.9, 11.4, 11.7], "optB88-vdW": [-0.39, 0.34, 10.7, 11.2, 11.5], "RPBE": [-0.42, 0.33, 10.8, 11.2, 11.6], "bonds_at_the_saddle": "C–H 1.63 Å", "log10_prefactor": 14.1}, {"step": "CH3C(CH2)CC(CH2)CH3* → CH3C(CH)CC(CH2)CH3* + H*", "rev-vdW-DF2": [-0.51, 0.24, 11.6, 11.9, 12.2], "r²SCAN+rVV10": [-0.66, 0.24, 11.6, 11.9, 12.1], "optB88-vdW": [-0.36, 0.27, 11.3, 11.7, 11.9], "RPBE": [-0.45, 0.27, 11.3, 11.7, 11.9], "bonds_at_the_saddle": "C–H 1.58 Å", "log10_prefactor": 14.0}, {"step": "CH3C(CH)CC(CH2)CH3* → CH3C(CH)CC(CH)CH3* + H*", "rev-vdW-DF2": [-0.42, 0.43, 10.0, 10.7, 11.1], "r²SCAN+rVV10": [-0.48, 0.47, 9.6, 10.3, 10.8], "optB88-vdW": [-0.37, 0.46, 9.7, 10.4, 10.9], "RPBE": [0.5, 9.3, 10.1, 10.6], "bonds_at_the_saddle": "C–H 1.54 Å", "log10_prefactor": 14.5}, {"step": "CH3C(CH)CC(CH)CH3* → CH3C(C)CC(CH)CH3* + H*", "rev-vdW-DF2": [-0.3, 0.63, 8.2, 9.1, 9.8], "r²SCAN+rVV10": [-0.34, 0.67, 7.8, 8.8, 9.5], "optB88-vdW": [-0.24, 0.67, 7.7, 8.8, 9.5], "RPBE": [-0.24, 0.7, 7.4, 8.5, 9.3], "bonds_at_the_saddle": "C–H 1.66 Å", "log10_prefactor": 14.7}, {"step": "cyclo[C(CHCH3)CHCHCHCH]* → cyclo[C(CHCH2)CHCHCHCH]* + H*", "rev-vdW-DF2": [-0.44, 0.32, 10.7, 11.1, 11.4], "r²SCAN+rVV10": [-0.5, 0.31, 10.8, 11.2, 11.5], "optB88-vdW": [-0.39, 9.7, 10.3, 10.7], "RPBE": [-0.25, 0.45, 9.3, 9.9, 10.4], "bonds_at_the_saddle": "C–H 1.48 Å", "log10_prefactor": 13.9}, {"step": "cyclo[C(CHCH2)CHCHCHCH]* → cyclo[C(CHCH)CHCHCHCH]* + H*", "rev-vdW-DF2": [-0.28, 0.42, 9.8, 10.4, 10.8], "r²SCAN+rVV10": [-0.37, 0.43, 9.7, 10.3, 10.8], "optB88-vdW": [-0.18, 0.47, 9.3, 10.0, 10.5], "RPBE": [-0.22, 0.47, 9.3, 10.0, 10.5], "bonds_at_the_saddle": "C–H 1.63 Å", "log10_prefactor": 14.1}, {"step": "CH3C(C)CC(CH)CH3* → CH3C(C)CH* + CH3CC*", "rev-vdW-DF2": [-0.5, 0.79, 5.6, 7.0, 8.0], "r²SCAN+rVV10": [-0.58, 0.81, 5.4, 6.8, 7.8], "optB88-vdW": [0.89, 4.6, 6.1, 7.2], "RPBE": [-0.58, 0.91, 4.3, 5.9, 7.1], "bonds_at_the_saddle": "C–C 1.92 Å", "log10_prefactor": 13.9}, {"step": "cyclo[C(CHCH)CHCHCHCH]* → cyclo[C(CHC)CHCHCHCH]* + H*", "rev-vdW-DF2": [-0.42, 0.4, 10.0, 10.6, 11.0], "r²SCAN+rVV10": [-0.48, 0.4, 10.1, 10.6, 11.0], "optB88-vdW": [-0.33, 0.46, 9.3, 10.0, 10.5], "RPBE": [-0.38, 0.44, 9.5, 10.2, 10.7], "bonds_at_the_saddle": "C–H 1.61 Å", "log10_prefactor": 14.1}, {"step": "cyclo[C(CHC)CHCHCHCH]* → CHCHCHCHCCHC*", "rev-vdW-DF2": [0.11, 0.82, 5.0, 6.3, 7.3], "r²SCAN+rVV10": [0.05, 0.84, 4.7, 6.1, 7.1], "optB88-vdW": [0.16, 0.9, 4.1, 5.6, 6.7], "RPBE": [0.21, 0.91, 4.0, 5.5, 6.6], "bonds_at_the_saddle": "C–C 1.87 Å", "log10_prefactor": 13.5}, {"step": "CHCHCHCHCCHC* → CCHCHCHCCHC* + H*", "rev-vdW-DF2": [-0.68, 0.22, 12.1, 12.4, 12.6], "r²SCAN+rVV10": [-0.8, 0.2, 12.4, 12.6, 12.7], "optB88-vdW": [-0.57, 0.32, 11.0, 11.5, 11.8], "RPBE": [-0.68, 0.25, 11.8, 12.1, 12.3], "bonds_at_the_saddle": "C–H 1.46 Å", "log10_prefactor": 14.3}, {"step": "CCHCHCHCCHC* → CCHCCHCHCC* + H*", "rev-vdW-DF2": [0.11, 0.89, 5.3, 6.7, 7.8], "r²SCAN+rVV10": [0.07, 0.88, 5.4, 6.8, 7.8], "optB88-vdW": [0.15, 0.95, 4.7, 6.2, 7.3], "RPBE": [0.16, 0.98, 4.3, 5.9, 7.0], "bonds_at_the_saddle": "C–H 1.69 Å", "log10_prefactor": 14.5}, {"step": "CCHCCHCHCC* → CHCCHCHCC* + C*", "rev-vdW-DF2": [-0.64, 0.95, 3.9, 5.6, 6.8], "r²SCAN+rVV10": [-0.74, 0.95, 3.9, 5.6, 6.8], "optB88-vdW": [-0.55, 1.06, 2.8, 4.7, 6.0], "RPBE": [-0.55, 0.97, 3.7, 5.4, 6.6], "bonds_at_the_saddle": "C–C 1.79 Å", "log10_prefactor": 13.9}, {"step": "CHCCHCHCC* → CCHCHCC* + CH*", "rev-vdW-DF2": [-0.53, 0.98, 3.7, 5.5, 6.8], "r²SCAN+rVV10": [-0.61, 1.02, 3.3, 5.2, 6.5], "optB88-vdW": [-0.51, 1.03, 3.2, 5.0, 6.4], "RPBE": [-0.65, 0.9, 4.6, 6.2, 7.4], "bonds_at_the_saddle": "C–C 1.86 Å", "log10_prefactor": 14.1}, {"step": "CH3C(C)CH* → CH3CC* + CH*", "rev-vdW-DF2": [-0.68, 0.59, 7.0, 8.0, 8.8], "r²SCAN+rVV10": [-0.74, 0.63, 6.6, 7.7, 8.5], "optB88-vdW": [-0.68, 0.64, 6.5, 7.6, 8.4], "RPBE": [-0.66, 0.66, 6.3, 7.4, 8.2], "bonds_at_the_saddle": "C–C 1.84 Å", "log10_prefactor": 13.2}, {"step": "CCHCHCC* → CCHCHC* + C*", "rev-vdW-DF2": [-1.15, 0.76, 5.2, 6.5, 7.5], "r²SCAN+rVV10": [-1.35, 0.71, 5.7, 7.0, 7.9], "optB88-vdW": [-0.95, 0.93, 3.5, 5.1, 6.3], "RPBE": [-0.91, 0.91, 3.6, 5.2, 6.4], "bonds_at_the_saddle": "C–C 1.83 Å", "log10_prefactor": 13.3}, {"step": "CH3CC* → CH3C* + C*", "times": "2", "rev-vdW-DF2": [-0.88, 0.58, 7.5, 8.5, 9.3], "r²SCAN+rVV10": [-1.04, 0.55, 7.8, 8.8, 9.5], "optB88-vdW": [-0.75, 0.69, 6.4, 7.6, 8.5], "RPBE": [-0.71, 0.67, 6.7, 7.8, 8.7], "bonds_at_the_saddle": "C–C 1.88 Å", "log10_prefactor": 13.7}, {"step": "CH3C* → CH2C* + H*", "times": "2", "rev-vdW-DF2": [0.04, 0.61, 7.1, 8.0, 8.7], "r²SCAN+rVV10": [-0.03, 0.6, 7.2, 8.1, 8.8], "optB88-vdW": [0.12, 0.67, 6.4, 7.5, 8.2], "RPBE": [0.21, 0.72, 5.9, 7.1, 7.9], "bonds_at_the_saddle": "C–H 1.66 Å", "log10_prefactor": 13.4}, {"step": "CH2C* → CHC* + H*", "times": "2", "rev-vdW-DF2": [-0.31, 0.39, 10.2, 10.7, 11.1], "r²SCAN+rVV10": [0.37, 10.4, 10.9, 11.2], "optB88-vdW": [-0.2, 0.46, 9.4, 10.0, 10.5], "RPBE": [-0.21, 0.46, 9.4, 10.1, 10.5], "bonds_at_the_saddle": "C–H 1.52 Å", "log10_prefactor": 14.1}, {"step": "C2* + H* → CHC*", "times": "13", "rev-vdW-DF2": [-0.4, 1.03, 2.8, 4.6, 6.0], "r²SCAN+rVV10": [-0.31, 1.13, 1.7, 3.8, 5.3], "optB88-vdW": [-0.47, 1.04, 2.6, 4.5, 5.9], "RPBE": [-0.49, 1.01, 3.0, 4.9, 6.2], "bonds_at_the_saddle": "C–H 1.46 Å", "log10_prefactor": 13.7}, {"step": "C* + H* → CH*", "rev-vdW-DF2": [0.12, 1.02, 2.8, 4.7, 6.0], "r²SCAN+rVV10": [0.23, 1.11, 1.9, 4.0, 5.4], "optB88-vdW": [0.03, 1.03, 2.7, 4.6, 5.9], "RPBE": [0.03, 1.0, 3.0, 4.9, 6.2], "bonds_at_the_saddle": "C–H 1.47 Å", "log10_prefactor": 13.7}, {"step": "CH* + C* → CHC*", "times": "3", "rev-vdW-DF2": [1.05, 1.58, -3.8, -0.8, 1.3], "r²SCAN+rVV10": [1.2, 1.72, -5.2, -2.0, 0.2], "optB88-vdW": [0.97, 1.55, -3.5, -0.6, 1.4], "RPBE": [0.96, 1.52, -3.1, -0.3, 1.7], "bonds_at_the_saddle": "C–C 1.92 Å", "log10_prefactor": 13.1}, {"step": "2 CHC* → CCHCHC*", "times": "9", "rev-vdW-DF2": [-0.2, 1.27, -0.8, 1.6, 3.3], "r²SCAN+rVV10": [-0.11, 1.41, -2.3, 0.4, 2.2], "optB88-vdW": [-0.28, 1.22, -0.3, 2.0, 3.6], "RPBE": [-0.21, 1.32, -1.3, 1.1, 2.9], "bonds_at_the_saddle": "C–C 2.02 Å", "log10_prefactor": 12.8}, {"step": "Ru* → Ru(s)", "reaction_energy_eV": {"rev-vdW-DF2": -0.82, "r²SCAN+rVV10": -0.86, "optB88-vdW": -0.75, "RPBE": -0.7}}]}, {"dose": "CH3OH", "sum": "10 CCHCHC* + 9 CH3OH(g) → 9 CO(g) + 14 CH4(g) + 13 C2*", "steps": [{"step": "CCHCHC* → 2 CHC*", "times": "10", "rev-vdW-DF2": [0.2, 1.47, -1.1, 1.5, 3.4], "r²SCAN+rVV10": [0.11, 1.52, -1.6, 1.1, 3.0], "optB88-vdW": [0.28, 1.5, -1.4, 1.2, 3.1], "RPBE": [0.21, 1.53, -1.7, 1.0, 2.9], "bonds_at_the_saddle": "C–C 2.02 Å", "log10_prefactor": 14.5}, {"step": "CH3OH(g) → CH3OH*", "times": "9", "rev-vdW-DF2": [-0.82, 0.0, 5.2, 5.1, 5.1], "r²SCAN+rVV10": [-0.97, 0.0, 5.2, 5.1, 5.1], "optB88-vdW": [-0.85, 0.0, 5.2, 5.1, 5.1], "RPBE": [-0.23, 0.0, 3.9, 3.7, 3.6]}, {"step": "CH3OH* → CH3O* + H*", "times": "9", "rev-vdW-DF2": [-0.95, 0.48, 9.3, 9.8, 10.3], "r²SCAN+rVV10": [-1.07, 0.53, 8.8, 9.4, 9.9], "optB88-vdW": [-0.89, 0.53, 8.7, 9.4, 9.9], "RPBE": [-0.69, 0.7, 7.0, 8.0, 8.7], "bonds_at_the_saddle": "O–H 1.27 Å", "log10_prefactor": 14.1}, {"step": "CH3O* → CH3* + O*", "times": "9", "rev-vdW-DF2": [-0.98, 1.29, 0.2, 2.5, 4.1], "r²SCAN+rVV10": [-1.1, 1.39, -0.8, 1.6, 3.4], "optB88-vdW": [-0.86, 1.3, 0.1, 2.4, 4.0], "RPBE": [-0.81, 1.33, -0.2, 2.2, 3.8], "bonds_at_the_saddle": "C–O 1.88 Å", "log10_prefactor": 13.8}, {"step": "CHC* → C2* + H*", "times": "20", "rev-vdW-DF2": [0.4, 1.44, -0.4, 2.0, 3.7], "r²SCAN+rVV10": [0.31, 1.44, -0.4, 2.0, 3.7], "optB88-vdW": [0.47, 1.51, -1.2, 1.3, 3.1], "RPBE": [0.49, 1.49, -1.0, 1.5, 3.3], "bonds_at_the_saddle": "C–H 1.46 Å", "log10_prefactor": 14.6}, {"step": "C2* + O* → CCO*", "times": "9", "rev-vdW-DF2": [0.18, 1.66, -4.6, -1.5, 0.6], "r²SCAN+rVV10": [0.36, 1.82, -6.3, -2.9, -0.6], "optB88-vdW": [0.07, 1.6, -3.9, -1.0, 1.1], "RPBE": [-0.18, 1.67, -4.7, -1.6, 0.6], "bonds_at_the_saddle": "C–O 1.85 Å", "log10_prefactor": 13.1}, {"step": "CCO* → CO* + C*", "times": "9", "rev-vdW-DF2": [-0.98, 0.49, 8.1, 8.9, 9.5], "r²SCAN+rVV10": [-1.14, 0.44, 8.6, 9.3, 9.8], "optB88-vdW": [-0.84, 0.61, 6.8, 7.8, 8.6], "RPBE": [-0.78, 0.59, 7.0, 8.0, 8.7], "bonds_at_the_saddle": "C–C 1.67 Å", "log10_prefactor": 13.2}, {"step": "CO* → CO(g)", "times": "9", "rev-vdW-DF2": [2.19, 2.19, -6.9, -2.9, -0.2], "r²SCAN+rVV10": [2.37, 2.37, -8.8, -4.5, -1.5], "optB88-vdW": [2.07, 2.07, -5.6, -1.8, 0.7], "RPBE": [1.63, 1.63, -0.9, 2.0, 4.0], "log10_prefactor": 16.3}, {"step": "C* + H* → CH*", "times": "5", "values": "as above"}, {"step": "CH* + H* → CH2*", "times": "5", "rev-vdW-DF2": [0.92, 1.03, 2.1, 4.1, 5.4], "r²SCAN+rVV10": [1.02, 1.12, 1.2, 3.3, 4.8], "optB88-vdW": [0.86, 1.03, 2.2, 4.2, 5.5], "RPBE": [0.84, 1.01, 2.4, 4.3, 5.6], "bonds_at_the_saddle": "C–H 1.45 Å", "log10_prefactor": 13.2}, {"step": "CH2* + H* → CH3*", "times": "5", "rev-vdW-DF2": [0.28, 0.7, 5.5, 6.9, 7.8], "r²SCAN+rVV10": [0.34, 0.77, 4.8, 6.3, 7.4], "optB88-vdW": [0.21, 0.69, 5.7, 7.0, 8.0], "RPBE": [0.23, 0.7, 5.5, 6.9, 7.9], "bonds_at_the_saddle": "C–H 1.61 Å", "log10_prefactor": 13.1}, {"step": "CH3* + H* → CH4*", "times": "14", "rev-vdW-DF2": [0.69, 1.25, 0.4, 2.9, 4.6], "r²SCAN+rVV10": [0.84, 1.42, -1.5, 1.3, 3.3], "optB88-vdW": [0.49, 1.12, 1.7, 4.0, 5.5], "RPBE": [0.28, 1.0, 3.0, 5.0, 6.4], "bonds_at_the_saddle": "C–H 1.54 Å", "log10_prefactor": 13.8}, {"step": "CH4* → CH4(g)", "times": "14", "rev-vdW-DF2": [0.18, 0.18, 11.5, 11.6, 11.7], "r²SCAN+rVV10": [0.27, 0.27, 10.5, 10.9, 11.1], "optB88-vdW": [0.21, 0.21, 11.2, 11.4, 11.5], "RPBE": [-0.17, 0.0, 13.0, 13.1, 13.1], "log10_prefactor": 13.2}, {"step": "2 C* → C2*", "times": "2", "rev-vdW-DF2": [1.58, 2.15, -9.7, -5.7, -2.9], "r²SCAN+rVV10": [1.73, 2.28, -11.1, -6.9, -3.9], "optB88-vdW": [1.46, 2.12, -9.3, -5.4, -2.7], "RPBE": [1.48, 2.11, -9.3, -5.4, -2.6], "bonds_at_the_saddle": "C–C 1.90 Å", "log10_prefactor": 13.2}]}]}, "competing_reactions": {"fastest_steps_of_each_reactant_and_ligand": {"Ru(EtCp)(dmpd)*": [{"step": "Ru(EtCp)(dmpd)* → Ru(cyclo[C(CHCH3)CHCHCHCH])(dmpd)* + H*", "values": "as above"}, {"step": "Ru(EtCp)(dmpd)* → Ru(EtCp)* + dmpd*", "note": "Its top isn't a converged saddle, but is held where a learned potential's was.", "rev-vdW-DF2": [-3.43, 0.49, 8.2, 9.0, 9.6], "r²SCAN+rVV10": [-3.63, 0.44, 8.8, 9.5, 10.0], "optB88-vdW": [-3.33, 0.52, 8.0, 8.8, 9.4], "RPBE": [-3.06, 0.54, 7.7, 8.7, 9.3], "log10_prefactor": 13.4}, {"step": "Ru(EtCp)(dmpd)* → Ru(CH3C(CH2)CC(CH2)CH3)(EtCp)* + H*", "rev-vdW-DF2": [-3.09, 0.87, 6.5, 7.9, 8.9], "r²SCAN+rVV10": [-3.3, 0.92, 6.0, 7.5, 8.5], "optB88-vdW": [-2.87, 0.96, 5.6, 7.1, 8.2], "RPBE": [-2.33, 0.74, 7.9, 9.0, 9.8], "bonds_at_the_saddle": "C–H 1.60 Å", "log10_prefactor": 15.5}, {"step": "Ru(EtCp)(dmpd)* → Ru(EtCp)(dmpd)(g)", "rev-vdW-DF2": [1.8, 1.8, -1.7, 1.8, 4.1], "r²SCAN+rVV10": [2.29, 2.29, -6.8, -2.5, 0.5], "optB88-vdW": [1.74, 1.74, -1.1, 2.2, 4.6], "RPBE": [-0.75, 0.0, 13.0, 13.1, 13.1], "log10_prefactor": 17.6}], "CH3OH*": [{"step": "CH3OH* → CH3O* + H*", "values": "as above"}, {"step": "CH3OH* → CH3OH(g)", "rev-vdW-DF2": [0.82, 0.82, 7.9, 9.2, 10.2], "r²SCAN+rVV10": [0.97, 0.97, 6.3, 7.9, 9.0], "optB88-vdW": [0.85, 0.85, 7.6, 9.0, 9.9], "RPBE": [0.23, 0.23, 13.0, 13.1, 13.1], "log10_prefactor": 16.5}, {"step": "CH3OH* → CH2OH* + H*", "rev-vdW-DF2": [-0.46, 0.52, 7.8, 8.5, 9.0], "r²SCAN+rVV10": [-0.6, 0.51, 7.9, 8.6, 9.0], "optB88-vdW": [-0.29, 0.62, 6.7, 7.6, 8.2], "RPBE": [-0.1, 0.74, 5.5, 6.6, 7.4], "bonds_at_the_saddle": "C–H 1.47 Å", "log10_prefactor": 13.1}], "dmpd*": [{"step": "dmpd* → CH3C(CH2)CC(CH2)CH3* + H*", "values": "as above"}], "(EtCp)*": [{"step": "(EtCp)* → cyclo[C(CHCH3)CHCHCHCH]* + H*", "rev-vdW-DF2": [-0.62, 0.0, 13.0, 13.1, 13.1], "r²SCAN+rVV10": [-0.72, 0.0, 13.0, 13.1, 13.1], "optB88-vdW": [-0.56, 0.07, 13.0, 13.1, 13.1], "RPBE": [-0.52, 0.06, 13.0, 13.1, 13.1], "bonds_at_the_saddle": "C–H 1.44 Å", "log10_prefactor": 13.1}, {"step": "(EtCp)* → cyclo[C(CH2CH2)CHCHCHCH]* + H*", "rev-vdW-DF2": [-0.31, 0.46, 9.1, 9.7, 10.1], "r²SCAN+rVV10": [-0.39, 0.47, 9.0, 9.6, 10.1], "optB88-vdW": [-0.23, 0.55, 8.1, 8.9, 9.5], "RPBE": [-0.12, 0.64, 7.1, 8.1, 8.7], "bonds_at_the_saddle": "C–H 1.56 Å", "log10_prefactor": 13.7}]}, "the_precursor_alone": {"about": "One dose and purge of the precursor on the clean face at 400 °C, in rev-vdW-DF2's simulation.", "gases_given_off_less_taken_up_per_nm2": {"H2(g)": 5.0, "Ru(EtCp)(dmpd)(g)": -0.59}, "left_on_each_nm2": {"C*": 4.1, "CCHCHC*": 0.59, "CCHCHCC*": 0.31, "C2*": 0.071}, "one_of_its_routes": "Ru(EtCp)(dmpd)(g) → Ru(s) + CCHCHCC* + CCHCHC* + 8 H2(g) + 5 C*", "steps": [{"step": "Ru(EtCp)(dmpd)(g) → Ru(EtCp)(dmpd)*", "values": "as above"}, {"step": "Ru(EtCp)(dmpd)* → Ru(cyclo[C(CHCH3)CHCHCHCH])(dmpd)* + H*", "values": "as above"}, {"step": "Ru(cyclo[C(CHCH3)CHCHCHCH])(dmpd)* → Ru(dmpd)* + cyclo[C(CHCH3)CHCHCHCH]*", "values": "as above"}, {"step": "Ru(dmpd)* → Ru* + dmpd*", "values": "as above"}, {"step": "dmpd* → CH3C(CH2)CC(CH2)CH3* + H*", "values": "as above"}, {"step": "CH3C(CH2)CC(CH2)CH3* → CH3C(CH)CC(CH2)CH3* + H*", "values": "as above"}, {"step": "CH3C(CH)CC(CH2)CH3* → CH3C(CH)CC(CH)CH3* + H*", "values": "as above"}, {"step": "CH3C(CH)CC(CH)CH3* → CH3C(C)CC(CH)CH3* + H*", "values": "as above"}, {"step": "cyclo[C(CHCH3)CHCHCHCH]* → cyclo[C(CHCH2)CHCHCHCH]* + H*", "values": "as above"}, {"step": "cyclo[C(CHCH2)CHCHCHCH]* → cyclo[C(CHCH)CHCHCHCH]* + H*", "values": "as above"}, {"step": "CH3C(C)CC(CH)CH3* → CH3C(C)CH* + CH3CC*", "values": "as above"}, {"step": "cyclo[C(CHCH)CHCHCHCH]* → cyclo[C(CHC)CHCHCHCH]* + H*", "values": "as above"}, {"step": "cyclo[C(CHC)CHCHCHCH]* → CHCHCHCHCCHC*", "values": "as above"}, {"step": "CHCHCHCHCCHC* → CCHCHCHCCHC* + H*", "values": "as above"}, {"step": "CCHCHCHCCHC* → CCHCCHCHCC* + H*", "values": "as above"}, {"step": "CCHCCHCHCC* → CHCCHCHCC* + C*", "values": "as above"}, {"step": "CHCCHCHCC* → CCHCHCC* + CH*", "values": "as above"}, {"step": "CH3C(C)CH* → CH3CC* + CH*", "values": "as above"}, {"step": "CH3CC* → CH3C* + C*", "times": "2", "values": "as above"}, {"step": "CH3C* → CH2C* + H*", "times": "2", "values": "as above"}, {"step": "CH2C* → CHC* + H*", "times": "2", "values": "as above"}, {"step": "2 CHC* → CCHCHC*", "values": "as above"}, {"step": "CH* → C* + H*", "times": "2", "rev-vdW-DF2": [-0.12, 0.9, 5.1, 6.6, 7.6], "r²SCAN+rVV10": [-0.23, 0.88, 5.3, 6.8, 7.8], "optB88-vdW": [-0.03, 1.01, 4.0, 5.7, 6.8], "RPBE": [-0.03, 0.97, 4.4, 6.0, 7.1], "bonds_at_the_saddle": "C–H 1.47 Å", "log10_prefactor": 14.5}, {"step": "2 H* → H2*, with no saddle by assumption", "times": "8", "note": "Many starts of H2* fell apart as they relaxed on the learned potential PET-MAD, so the simulation lets it split and rejoin with no saddle, beside any path that has one. DFT didn't test that.", "reaction_energy_eV": {"rev-vdW-DF2": 0.81, "r²SCAN+rVV10": 0.92, "optB88-vdW": 0.74, "RPBE": 0.74}}, {"step": "H2* → H2(g)", "times": "8", "rev-vdW-DF2": [0.53, 0.53, 9.0, 9.9, 10.5], "r²SCAN+rVV10": [0.68, 0.68, 7.4, 8.6, 9.4], "optB88-vdW": [0.47, 0.47, 9.6, 10.4, 10.9], "RPBE": [0.32, 0.32, 11.3, 11.8, 12.1], "log10_prefactor": 14.6}, {"step": "Ru* → Ru(s)", "values": "as above"}]}, "by_thermodynamics": {"about": "Each reactant's most favourable overall reaction by itself or with the film, whatever its rate, among the calculated solids and this network's gases, by rev-vdW-DF2's free energy at 300 °C.", "Ru(EtCp)(dmpd)": {"reaction": "Ru(EtCp)(dmpd)(g) → Ru(s) + 9 C(s) + 5 CH4(g)", "electronic energy, and free energy at 200, 300 and 400 °C with each gas at 1 bar, in eV": {"rev-vdW-DF2": [-5.27, -7.92, -8.41, -8.88], "r²SCAN+rVV10": [-5.35, -8.01, -8.5, -8.97], "optB88-vdW": [-5.42, -8.07, -8.56, -9.03], "RPBE": [-4.61, -7.27, -7.76, -8.23]}, "agreement": "The functionals agree on the sign at 300 °C, where they differ by up to 0.80 eV, or 10% of its mean size."}, "CH3OH": {"reaction": "CH3OH(g) → 1/4 CO2(g) + 3/4 CH4(g) + 1/2 H2O(g)", "electronic energy, and free energy at 200, 300 and 400 °C with each gas at 1 bar, in eV": {"rev-vdW-DF2": [-0.68, -0.99, -1.04, -1.09], "r²SCAN+rVV10": [-0.7, -1.01, -1.06, -1.11], "optB88-vdW": [-0.68, -0.99, -1.04, -1.1], "RPBE": [-0.78, -1.09, -1.15, -1.2]}, "agreement": "The functionals agree on the sign at 300 °C, where they differ by up to 0.11 eV, or 10% of its mean size."}}, "decomposition_in_the_gas": {"method": "Single points in Gaussian bases in our DFT code, on PBE0-D3(BJ) structures, for the single steps that a search with the learned potential OrbMol-v2 found likeliest. Saddles have transition-state theory's rates, and bonds that break without one a ceiling, from rejoining at every collision. The rates are for 10 Pa of the vapour in 100 Pa of N2, and are forward ones alone, so less is lost where the products rejoin. Surfaces, chains and routes of several steps aren't counted, and can be far faster. Against 5 measured rates of silanes' and aluminium alkyls' eliminations at high pressure, the rates were off by a mean factor of 18.1 in ωB97M-V, 19.8 in PBE0-D3(BJ) and 86.0 in r²SCAN-D4. As free-energy barriers, in ωB97M-V, 8 differences between them of over 0.2 eV (0.68 on average) were 29% off, and 100% had the right sign. So ωB97M-V missed our pass mark (tenfold, with differences under 50% off and 85% right in sign). No transition metal's rate was checked, nor the slowing at low pressure. These rates aren't in the simulation.", "Ru(EtCp)(dmpd)": {"fastest_at_400_°C": "Ru(EtCp)(dmpd) → Ru(cyclo[C(CH2)CHCHCHCH])(dmpd) + CH3", "log10 of a ceiling on the calculated channels' forward rate per second at 200, 300 and 400 °C": {"ωB97M-V": [-18.6, -11.9, -7.2], "PBE0-D3(BJ)": [-16.9, -10.5, -6.0], "r²SCAN-D4": [-13.4, -7.6, -3.6], "ωB97M(2)": [-18.8, -12.1, -7.4]}}, "CH3OH": {"fastest_at_400_°C": "CH3OH → CH3 + OH", "log10 of a ceiling on the calculated channels' forward rate per second at 200, 300 and 400 °C": {"ωB97M-V": [-27.2, -20.1, -15.0], "PBE0-D3(BJ)": [-26.3, -19.3, -14.4], "r²SCAN-D4": [-24.5, -17.9, -13.2], "ωB97M(2)": [-27.5, -20.3, -15.2], "CCSD(T)": [-26.8, -19.7, -14.8]}}}}, "simulated_growth": {"about": "Simulated every 25 °C. Growth is the metal's atoms a nm² in the last cycle, and counts from 0.15. It's unlimited, as in chemical vapour deposition, if it's over 30 or if a dose of the precursor by itself still deposits over a quarter as much after 200 to 1,900 s of it, on the shared steps, which lack any traps or routes that this cycle's add. That deposit may then still be changing, by tenfold or more. What one reactant deposits otherwise is named at about that share, and etching is a net loss of the metal. Such rates assume an endless supply of gas. Self-limited growth needn't be saturated, since the cycle may clear the residues that stop a reactant by itself. A window is where growth is self-limited, the metal's share of the deposit is within 9 at.% of the film's, the precursor doesn't go on depositing with its residues, and no foreign solid is named. One is named only if it's favoured at the end of every dose (in unlimited growth, of the precursor's), among the elements and the incomplete set of compounds, nearly all binary, that were calculated. The face also has to hold over one atom a nm² of each of its foreign elements, even if only in whole ligands, so a solid may be favoured within a window too. Of several, the one that gains most for each of its atoms is named, though another may be more stable. All four functionals put every checked deposition from a halide, a carbonyl or RuO4 too far uphill, by about half of its enthalpy's mean size, so a lack of growth, or etching, may be false even where they agree.", "doubt": "The precursor's carbon has no sink in the model's main runs, so any that stays shuts the face, and limits the growth by assumption. A lack of deposition by the precursor alone, or a window's upper end, is therefore no sign that it's stable. In the other limit, if its carbon can also become graphite with no barrier, which may be too easy, the precursor alone first goes on depositing at 300 °C in rev-vdW-DF2. Only bare C atoms and chains become graphite, so any other fragments can jam the face, and delay that by over 100 K.", "rev-vdW-DF2": {"outcomes": {"50 to 650 °C": "no growth of Ru, with solid C favoured"}, "°C": [100, 150, 200, 250, 300, 350, 400], "Ru in a cycle": [0, 0, 0, 0, 0, 0, 0], "Ru from the precursor alone, with no sink for its carbon": [0, 0, 0, 0, 0, 0, 0], "Ru from the precursor alone, if its residues can form solids, and its carbon graphite, with no barrier": [0, 0.03, 0, 0, 0.2, 5.8, 49], "C left in broken ligands by its first dose": [18, 17, 14, 11, 9.8, 8.9, 8.3], "at_400_°C_where_the_cycles_give_no_growth": {"left_on_each_nm2": {"CCHCHCC*": 3.5, "CCHCHC*": 0.68, "CCHCHCCHC*": 0.1, "C*": 0.052}, "most_limiting_step": "The face is still slowly filling with C, of which the doses remove less than they bring."}}, "r²SCAN+rVV10": {"outcomes": {"50 to 650 °C": "no growth of Ru, with solid C favoured"}, "°C": [100, 150, 200, 250, 300, 350, 400], "Ru in a cycle": [0, 0, 0, 0, 0, 0, 0], "Ru from the precursor alone, with no sink for its carbon": [0, 0, 0, 0, 0, 0, 0], "Ru from the precursor alone, if its residues can form solids, and its carbon graphite, with no barrier": [0, 0, 0, 0, 0, 0.57, 5.5], "C left in broken ligands by its first dose": [19, 20, 18, 17, 15, 14, 13], "at_400_°C_where_the_cycles_give_no_growth": {"left_on_each_nm2": {"CCHCHCC*": 2.5, "CCHCHC*": 1.6, "CCHCHCCHC*": 0.24}, "most_limiting_step": "The face is still slowly filling with C, of which the doses remove less than they bring."}}, "optB88-vdW": {"outcomes": {"50 to 650 °C": "no growth of Ru, with solid C favoured"}, "°C": [100, 150, 200, 250, 300, 350, 400], "Ru in a cycle": [0, 0, 0, 0, 0, 0, 0], "Ru from the precursor alone, with no sink for its carbon": [0, 0, 0, 0, 0, 0, 0], "Ru from the precursor alone, if its residues can form solids, and its carbon graphite, with no barrier": [0, 0, 0, 0, 1.8, 8.3, 110], "still_changing_in_the_last_cycle": "375 to 450 °C", "C left in broken ligands by its first dose": [18, 16, 14, 11, 8.1, 6.9, 6.3], "at_400_°C_where_the_cycles_give_no_growth": {"left_on_each_nm2": {"CCHCHCC*": 4.0, "CCHCHC*": 0.22, "C*": 0.059}, "most_limiting_step": "The face is still slowly filling with C, of which the doses remove less than they bring."}}, "RPBE": {"outcomes": {"50 to 650 °C": "no growth of Ru"}, "°C": [100, 150, 200, 250, 300, 350, 400], "Ru in a cycle": [0, 0, 0, 0, 0, 0, 0], "Ru from the precursor alone, with no sink for its carbon": [0, 0, 0, 0, 0, 0, 0], "Ru from the precursor alone, if its residues can form solids, and its carbon graphite, with no barrier": [0, 0, 0, 0, 0, 0, 0], "C left in broken ligands by its first dose": [0, 0, 0, 0, 0, 0, 0], "at_400_°C_where_the_cycles_give_no_growth": {"left_on_each_nm2": {"C*": 1.7, "O*": 1.7}, "most_limiting_step": "The face is still slowly filling with C, of which the doses remove less than they bring."}}, "rev-vdW-DF2, if every adsorbate crowds every other": {"50 to 650 °C": "no growth of Ru, with solid C favoured"}}, "one_simulated_cycle": {"about": "Cycle 100 of rev-vdW-DF2's simulation at 400 °C, on each nm². Only the largest amounts are given.", "doses": [{"dose": "Ru(EtCp)(dmpd)", "gases_given_off_less_taken_up": {"H2(g)": 0.024}, "left_after_its_purge": {"CCHCHCC*": 3.5, "CCHCHC*": 0.64, "CCHCHCCHC*": 0.091, "C*": 0.066, "C2*": 0.066}}, {"dose": "CH3OH", "gases_given_off_less_taken_up": {"H2(g)": 0.75, "CH3OH(g)": -0.45, "CO(g)": 0.33, "HCHO(g)": 0.12}, "left_after_its_purge": {"CCHCHCC*": 3.5, "CCHCHC*": 0.68, "CCHCHCCHC*": 0.1, "C*": 0.052}}]}, "simulated_window_up_to_400_°C": {"rev-vdW-DF2": "none", "r²SCAN+rVV10": "none", "optB88-vdW": "none", "RPBE": "none", "agreement": "No functional has one.", "rev-vdW-DF2, if every adsorbate crowds every other": "none"}}